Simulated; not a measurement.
{"formula": "RbTl(CO3)2", "space_group": "C2/c", "property": "refractive index and optical absorption", "method": {"name": "r²SCAN by independent particles, moved to HSE06's gap, without excitons, local fields, phonons or spin–orbit coupling", "program": "dft", "known_error": "In our tests on 54 crystals with direct gaps over 1.2 eV, it missed the refractive index measured below the gap by 3% on average, while Abbe numbers were about a quarter too high, and absorption near the edge was often only half the measured."}, "notes": ["Local fields, which are strong in a molecule or a molecular ion, would lower the index most along its bonds, and can halve the birefringence, though they hardly changed a carbonate's. If p, d or f levels of Tl form a band edge, spin–orbit coupling mixes them, which can brighten a weak or forbidden transition, though not one that parity forbids, and can shrink the spread between polarisations.", "The onsets share the error of HSE06's gap. In our tests on 150 semiconductors to which it gave 1 to 4 eV, HSE06 missed the measured gap by 0.3 eV on average, and was up to about 1 eV too narrow in ionic ones.", "The remaining notes are on the crystal's structure and ground state.", "The gap in r²SCAN is typically 20 to 30% too narrow, by our tests."], "structure": {"cell": {"a": 9.04, "b": 9.518, "c": 7.201, "beta": 115.82}, "sites": [["Rb", "4e", 0, 0.1018, 0.25], ["Tl", "4e", 0, 0.6428, 0.25], ["C", "8f", 0.2196, 0.3954, 0.2336], ["O", "8f", 0.084, 0.3492, 0.0936], ["O", "8f", 0.1425, 0.1676, 0.7053], ["O", "8f", 0.2232, 0.4882, 0.8307]], "relaxed_in": "r²SCAN", "starting_structure": "a calculated one from the Alexandria database"}, "values": {"refractive_index_at_long_wavelengths": 1.76, "electronic_permittivity": 3.1, "refractive_index_at_589_nm": 1.8, "refractive_index_at_589_nm_by_polarisation": {"along c": 1.71, "along b": 1.84, "perpendicular to the bc plane": 1.87}, "birefringence_at_long_wavelengths": 0.149, "birefringence_at_589_nm": 0.163, "abbe_number": 22, "onset_of_direct_absorption_at_1_per_μm_eV": 3.84, "onset_above_band_gap_eV": 0.53, "onset_of_direct_absorption_at_10_per_μm_eV": 4.0, "direct_absorption_at_589_nm_per_μm": 0, "efficiency_of_an_ideal_solar_cell_0.5_μm_thick_by_direct_absorption_percent": 0.2}, "ground_state": {"method": "r²SCAN", "program": "dft", "energy_above_hull_meV_per_atom": 0, "magnetic_order": "none"}, "notes_on_the_results": {"notes": ["Every transition is moved up by 1.22 eV, which makes the least direct gap 3.72 eV, as in HSE06. The band gap in HSE06 is 3.31 eV, and without phonons nothing is absorbed between the two.", "The transition across r²SCAN's least direct gap, at Γ, is forbidden or nearly so: its Kane energy 2|p|²/m is under 0.01 eV. The first transition at that point whose mean Kane energy is 1 eV or more lies 1.62 eV higher.", "Some polarisation reaches 1 per μm at 3.77 eV, and at 4.06 eV all of them do, a spread of 0.29 eV. The first polarisation lies along b and the last at 37° from c, 90° apart.", "Up to 11 eV, the mean ε₂, smoothed by 0.1 eV, has peaks of 1.6 at 4.6 eV, 2.6 at 5.7 eV, 0.83 at 8.0 eV and 3.9 at 9.0 eV."]}, "run_times": {"this_property": ["HSE06 single point with band energies (20 atoms, 36 k-points, bands at 4 k-points): 34 s on 16 vCPUs (Intel Xeon).", "r²SCAN single point with independent-particle optics (20 atoms, 60 k-points, 126 bands, k·p interpolation between the k-points): 36 s on 4 vCPUs (AMD EPYC).", "r²SCAN single point with independent-particle optics (20 atoms, 60 k-points, 1 k-point for the optics, 29 empty bands): 14 s on 4 vCPUs (AMD EPYC).", "Together these used 12 vCPU-minutes."]}}